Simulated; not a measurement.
{"formula": "Cu2NiSe3", "space_group": "Cc", "property": "relaxed structure and formation energy", "method": {"name": "r²SCAN", "program": "dft", "known_error": "On magnetic metals in our tests, it missed measured formation enthalpies by 0.08 eV per atom and volumes by 2% on average. Its competing phases and elements may have used any of our builds. Put on one zero, their energies agreed within 0.13 meV per atom in nine of ten, but about one magnetic run in fifty ended in another state."}, "notes": ["A learned potential took the relaxation's first steps, and DFT finished it. No distortion of lower symmetry was looked for, except any that an order of spins or orbitals brings, so the crystal may be unstable against one.", "The hull is built from a list of measured and predicted phases of these elements, in the same method. Most of those were relaxed by a learned potential and then loosely by DFT, which in a few left the potential's cell as it was.", "In our tests the cohesive energies of 22 transition metals missed by 0.4 eV per atom on average, and a compound carries its elements' errors in proportion.", "The states at the Fermi level are averaged over about 0.1 eV.", "A label such as Cu1 counts that element's sites, in the structure's order.", "The formation energy is relative to fcc Cu, ferromagnetic fcc Ni and trigonal Se.", "Our list of phases has no other structure of this formula, so none was compared.", "Without a U, r²SCAN can turn an insulating sulfide or selenide with moments into a metal, as r²SCAN did GaV₄S₈ in our tests, though most such metals had no gap in HSE06 either.", "r²SCAN can give a metal moments that are too large, or that the real one lacks, and can choose the wrong order."], "caution": "Some of these results are doubtful; see the notes after them.", "structure": {"cell": {"a": 6.603, "b": 11.523, "c": 6.614, "beta": 108.94}, "sites": [["Cu", "4a", 0, 0.0839, 0], ["Cu", "4a", 0.0016, 0.2506, 0.5018], ["Ni", "4a", -0.0014, 0.4164, 0.0032], ["Se", "4a", 0.1204, 0.4217, 0.3715], ["Se", "4a", 0.1229, 0.2547, 0.8799], ["Se", "4a", 0.1313, 0.0839, 0.3779]], "relaxed_in": "r²SCAN", "before_relaxation": {"source": "a calculated one from the Alexandria database", "space_group": "Cc", "cell": {"a": 6.663, "b": 11.519, "c": 6.715, "beta": 109.66}, "sites": [["Cu", "4a", 0, 0.0847, 0], ["Cu", "4a", 0.0055, 0.2507, 0.5017], ["Ni", "4a", 0.0019, 0.4159, 0.0051], ["Se", "4a", 0.1187, 0.4238, 0.368], ["Se", "4a", 0.1248, 0.256, 0.8793], ["Se", "4a", 0.1352, 0.0832, 0.3774]]}}, "values": {"formation_energy_eV_per_atom": -0.221, "energy_above_hull_meV_per_atom": 55, "cohesive_energy_eV_per_atom": 3.56, "band_gap_eV": 0.0, "states_at_fermi_level_per_eV_per_atom": 0.63, "unenhanced_sommerfeld_coefficient_mJ_per_K2_per_mol_of_atoms": 1.49, "density_g_per_cm3": 5.9, "volume_Å3_per_atom": 19.83, "magnetic_order": "antiferromagnetic", "kind_of_order_is_decided_in_this_method": true, "net_moment_μB_per_formula_unit": 0.0, "dimensions_of_bonding": 3, "is_polar": true, "nearest_neighbours_Å": {"Ni–Se": 2.29, "Cu–Se": 2.36}, "neighbours": {"Cu1": "4 Se (2 at 2.36 and 2 at 2.37 Å) [CuSe₄ tetrahedron]", "Cu2": "4 Se (1 at 2.36, 2 at 2.37 and 1 at 2.38 Å) [CuSe₄ tetrahedron]", "Ni": "4 Se (2 at 2.29, 1 at 2.30 and 1 at 2.31 Å) [NiSe₄ tetrahedron]", "Se1": "2 Ni at 2.30 and 2.31 Å and 2 Cu at 2.37 and 2.38 Å", "Se2": "1 Ni at 2.29 Å and 3 Cu (1 at 2.36 and 2 at 2.37 Å)", "Se3": "1 Ni at 2.29 Å and 3 Cu (2 at 2.36 and 1 at 2.37 Å)"}, "shortest_distances_of_other_pairs_Å": {"Cu–Ni": 3.8, "Cu–Cu": 3.81, "Ni–Ni": 3.83}, "lowest_mixture_of_other_formulas": [{"formula": "CuNi2Se4", "space_group": "Fd-3m", "share_of_atoms": 0.583, "formation_energy_eV_per_atom": -0.337, "structure_is_from": "Alexandria"}, {"formula": "Cu3Se2", "space_group": "P-42_1m", "share_of_atoms": 0.417, "formation_energy_eV_per_atom": -0.191, "structure_is_from": "the Materials Project"}], "energy_above_that_mixture_meV_per_atom": 55}, "notes_on_the_results": {"notes": ["Through its 4 Se, each Cu shares corners with 7 Cu (Cu–Se–Cu 106 to 109°) and 5 Ni. Through its 4 Se, Ni shares corners with 10 Cu and 2 Ni (Ni–Se–Ni 112°).", "In its magnetic order, a distortion strains the crystal by up to 0.2% and shifts atoms by up to 0.01 Å, which is averaged out in the structure that is given."]}, "run_times": {"relaxation_and_ground_state": ["The learned potential PET-OMat, first guess at the structure, which DFT may not use (12 atoms): 9 s on 4 vCPUs (AMD EPYC).", "r²SCAN single point, 2 runs (12 atoms): 35 s (36 k-points, spin-polarised) and 37 s (135 k-points, light settings) on 4 vCPUs (Intel Xeon).", "r²SCAN single point, 16 runs (spin-polarised): from 14 s (12 atoms, 180 k-points, light settings) to 4.5 min (24 atoms, 216 k-points) on 16 vCPUs, summing to 24 min.", "r²SCAN relaxation, 2 runs (spin-polarised, 5 steps): 58 s (12 atoms, 192 k-points) and 2.4 min (24 atoms, 96 k-points) on 16 vCPUs.", "r²SCAN single point with band energies (24 atoms, 216 k-points, bands at 274 k-points, spin-polarised): 7.8 min on 16 vCPUs (Intel Xeon).", "Together these used 9.3 vCPU-hours."]}}